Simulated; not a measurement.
{"formula": "Sr2GeO4", "space_group": "P2_1/c", "property": "lattice thermal conductivity", "of": {"temperature_K": 600}, "method": {"name": "the phonons' Boltzmann equation with three-phonon, four-phonon and isotope scattering, and wave-like tunnelling between branches, on forces from r²SCAN", "program": "The DFT code, phono3py 4.13 and FourPhonon 1.3, with our own scripts for the force constants", "known_error": "In our test of r²SCAN near 300 K on 7 crystals with such strongly damped phonons, it was typically a factor of 1.4 from the measured value, and mostly too low."}, "notes": ["The crystal is taken as perfectly ordered, and any mixing of its elements on one kind of site, as in a solid solution, would usually lower the conductivity, and greatly if their masses differ widely.", "The conductivity is a mean over directions, for the perfect lattice as it is at 0 K, whether or not that survives to this temperature.", "The force constants were fitted to the forces in 70 randomly displaced supercells, with Born charges found by perturbation theory with r²SCAN.", "The strongest bonds set the cubic forces' share, which says little of a loosely held atom.", "The carriers' medians are weighted by the heat that each mode carries, and that of the free path needn't be the product of the other two. These medians follow whichever modes still carry the heat, so more scattering can raise them.", "Branches are counted from the lowest at each wavevector.", "The phonons' mesh has 245 wavevectors, and a listed mode's share of the heat is that of all its equivalent wavevectors together. The modes nearest Γ also stand for the longer waves that the mesh misses, so their shares, and those of the lowest frequencies, depend on the mesh. The four-phonon rates are sampled at random, so the lifetime and share of a mode that is scattered mostly that way can be far off.", "Tunnelling between branches is in the conductivity, and is left out of the shares of the heat and of the medians. Tunnelling isn't calculated again for any figure in grains, with one isotope or without four-phonon scattering.", "The grains' walls are taken to scatter every phonon.", "Wavevectors q are in the reciprocal axes of the conventional cell.", "The remaining notes are on the crystal's structure and ground state.", "The gap in r²SCAN is typically 20 to 30% too narrow, by our tests."], "caution": "Some of these results are doubtful; see the notes after them.", "structure": {"cell": {"a": 5.843, "b": 7.218, "c": 11.095, "beta": 116.92}, "sites": [["Sr", "4e", 0.0193, 0.0028, 0.3002], ["Sr", "4e", 0.2994, 0.6535, 0.571], ["Ge", "4e", 0.347, 0.217, 0.5821], ["O", "4e", 0.1437, 0.1693, 0.1379], ["O", "4e", 0.2653, 0.1709, 0.9253], ["O", "4e", 0.2754, 0.5176, 0.061], ["O", "4e", 0.3268, 0.7472, 0.3081]], "relaxed_in": "r²SCAN", "starting_structure": "a calculated one from the Materials Project"}, "values": {"conductivity_W_per_m_K": 1.3, "conductivity_by_axis_W_per_m_K": {"a": 1.2, "b": 1.6, "c": 1.2}, "principal_conductivities_W_per_m_K": [1.1, 1.2, 1.6], "isotopically_pure_conductivity_W_per_m_K": 1.3, "conductivity_in_100_nm_grains_W_per_m_K": 1.2, "lattice_thermal_diffusivity_mm2_per_s": 0.5, "isochoric_heat_capacity_MJ_per_m3_K": 2.6, "heat_carriers": {"median_free_path_nm": 6.6, "median_speed_km_per_s": 2.6, "median_lifetime_ps": 2.1, "percent_of_heat_capacity_that_carries_half_the_heat": 0.61}, "frequency_below_which_heat_is_carried_cm-1": {"50%": 53, "90%": 214}, "percent_of_heat_by_frequency_cm-1": {"0 to 50": 45, "50 to 100": 33, "100 to 150": 8, "150 to 200": 4, "200 to 250": 2, "250 to 300": 0, "300 to 350": 1, "350 to 400": 2, "over 400": 5}, "percent_of_heat_by_branch": {"1": 21, "2": 23, "3": 21, "4": 3, "5": 5, "6": 2, "7 to 84": 25}, "modes_that_carry_the_most_heat": [{"branch": 3, "at": "q = (0, 0, 1/5)", "equivalent_wavevectors": 2, "frequency_cm-1": 36, "speed_km_per_s": 5.3, "lifetime_ps": 7.5, "percent_of_heat": 3.9}, {"branch": 3, "at": "q = (0, 1/7, 1/5)", "equivalent_wavevectors": 4, "frequency_cm-1": 51, "speed_km_per_s": 5.2, "lifetime_ps": 3.1, "percent_of_heat": 2.9}, {"branch": 3, "at": "q = (1/7, 0, 0)", "equivalent_wavevectors": 2, "frequency_cm-1": 46, "speed_km_per_s": 4.5, "lifetime_ps": 5.4, "percent_of_heat": 2.6}, {"branch": 3, "at": "q = (0, 1/7, 0)", "equivalent_wavevectors": 2, "frequency_cm-1": 40, "speed_km_per_s": 5.8, "lifetime_ps": 3.9, "percent_of_heat": 2.5}, {"branch": 2, "at": "q = (0, 1/7, 0)", "equivalent_wavevectors": 2, "frequency_cm-1": 21, "speed_km_per_s": 3.1, "lifetime_ps": 13, "percent_of_heat": 2.3}, {"branch": 1, "at": "q = (0, 1/7, 0)", "equivalent_wavevectors": 2, "frequency_cm-1": 18, "speed_km_per_s": 2.7, "lifetime_ps": 16, "percent_of_heat": 2.3}, {"branch": 2, "at": "q = (1/7, 0, −1/5)", "equivalent_wavevectors": 2, "frequency_cm-1": 27, "speed_km_per_s": 3.1, "lifetime_ps": 9.8, "percent_of_heat": 2.3}, {"branch": 3, "at": "q = (1/7, 1/7, 0)", "equivalent_wavevectors": 4, "frequency_cm-1": 57, "speed_km_per_s": 4.7, "lifetime_ps": 2.8, "percent_of_heat": 2.2}], "heat_capacity_weighted_anharmonic_linewidth_percent_of_frequency": 7.6, "cubic_forces_at_classical_thermal_displacements_percent_of_harmonic": 24, "four_phonon_percent_of_heat_carrying_phonons_scattering": 17, "tunnelling_percent_of_conductivity": 46}, "ground_state": {"method": "r²SCAN", "program": "dft", "energy_above_hull_meV_per_atom": 0, "magnetic_order": "none"}, "notes_on_the_results": {"notes": ["The direction of the lowest principal value lies 24° from the normal to a and b.", "The conductivity would be 14% higher without four-phonon scattering, and unchanged in the relaxation-time approximation.", "Our own correction for the longest sound waves, which phono3py's mesh samples poorly, gives 9% of the conductivity.", "At 600 K its phonons are strongly damped. Heat then also shifts their frequencies, which is left out, and can change the value by a third or more.", "A separate calculation of its harmonic spectrum, by frozen waves, found no imaginary mode at its own wavevectors."]}, "run_times": {"this_property": ["Drawing of randomly displaced supercells: 4 s on 4 vCPUs (AMD EPYC).", "r²SCAN single point, 70 runs: from 8 s (140 atoms, 1 k-point) to 45 s (140 atoms, 6 k-points) on 16 vCPUs (AMD EPYC), summing to 23 min.", "r²SCAN single point, 4 runs (84 atoms, 2 k-points): 26 to 32 s each on 4 vCPUs (AMD EPYC), summing to 2.0 min.", "r²SCAN DFPT permittivity and Born charges with their ground state (28 atoms, 24 k-points, further k-points of its own for the field's response): 21 s on 16 vCPUs (AMD EPYC).", "phono3py and FourPhonon, phonon Boltzmann transport with three-phonon scattering and randomly sampled four-phonon processes, after a fit of force constants to given forces (28 atoms, 245 three-phonon q-points): 12 min on 16 vCPUs (AMD EPYC).", "Together these used 9.7 vCPU-hours."]}}